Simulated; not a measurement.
{"material": "amorphous Al₅₈Si₃₅Ba₇ oxynitride with 40% N", "nominal_atomic_percent": {"Al": 24.51, "Ba": 2.96, "N": 23.1, "O": 34.65, "Si": 14.79}, "how_its_cells_were_made": "The learned potential PET-MAD-S 1.6 cooled 6 melts of about 99 atoms (starting temperature 3700 to 4300 K) at 82 to 95 K/ps, with its pressure corrected to DFT's, to 45% of their starting temperature, and then to 300 K in a few ps. VASP, in r²SCAN+rVV10 without spin, then relaxed each glass's atoms and volume at 0 K. Springs kept the hot anions from pairing. So fast a quench leaves more disorder than a real glass has, and the composition may really crystallise or unmix.", "cells": 6, "density": {"method": "The volume that VASP's r²SCAN+rVV10 gave after the learned potential's quench.", "known_error": "It was 4% from the measured density (root mean square) in 45 oxide glasses and dense films.", "g_per_cm3": 3.27}, "thermal_conductivity": {"method": "Calculated by the harmonic theory of Allen and Feldman, in r²SCAN+rVV10 without spin, by our plane-wave PAW DFT code. That relaxed each cell's atoms again at its volume, to 0.003 eV/Å, and found its force constants by perturbation theory, at 500 eV and Γ. They were interpolated to 4×4×4 wavevectors, with the long-ranged forces of the Born charges. A mode's diffusivity sums its couplings to the others by the heat flux, and we gave that sum's delta function a Gaussian's standard deviation of 1.5 to 1.6 meV, which is four spacings of the lower half of the modes. The modes have Bose–Einstein statistics, and the structure is frozen at every temperature. Anharmonicity, the long free paths of sound waves, any electrons' heat and a film's interfaces are left out.", "known_error": "It usually reads low, and it failed its check on films. For about 55 bulk oxide glasses at room temperature, it gave a median 0.8 of the measured value, and 0.65 to 1.1 for eight in ten. About a quarter of those were measured as diffusivities, which we multiplied by our own heat capacities. For 19 oxide and nitride films the median was 0.8 too, but that range was 0.5 to 1.6, and it predicted the changes between one laboratory's films no better than assuming none. In–Zn and In–Ga–Zn oxides read 0.45 to 0.75, and no oxide of Hf or Zr could be checked. Other temperatures are nearly unchecked, and the cold values can be much lower still, as Si₃N₄'s was at 100 K.", "numerical_tests": "In tests on three to fourteen oxide cells each, other k-points, a higher cutoff or HSE06 moved the value at 300 K by under 2%. Twice the atoms moved Al₂O₃'s by 2%, and SiO₂'s by −1 ± 8%. VASP's force constants, with our own sum, agreed within 3% in two cells.", "at_300_k_w_per_m_k": 1.16, "its_standard_error_over_the_cells": 0.02, "by_cell_at_300_k_w_per_m_k": {"1": 1.08, "2": 1.24, "3": 1.15, "4": 1.1, "5": 1.21, "6": 1.16}, "thermal_diffusivity_at_300_k_mm2_per_s": 0.536, "by_temperature_w_per_m_k": {"100 K": 0.453, "150 K": 0.713, "200 K": 0.908, "250 K": 1.05, "300 K": 1.16, "400 K": 1.3, "500 K": 1.38, "600 K": 1.43}}, "minimum_thermal_conductivity": {"method": "Cahill and Pohl's formula, for comparison, with the speeds of sound from Voigt's averages of VASP's r²SCAN+rVV10 elastic constants. For those a learned potential proposed how the ions follow a strain.", "known_error": "For about 75 oxides and nitrides, the value at 300 K was a median 1.0 times the measured one, and 0.7 to 1.6 for eight in ten. Such cells' Young's moduli average about a fifth under the measured ones, so the speeds are probably a tenth low.", "longitudinal_and_transverse_speeds_km_per_s": [7.65, 4.28], "at_300_k_w_per_m_k": 1.3, "at_high_temperature_w_per_m_k": 1.7}, "thermodynamics": {"method": "Our harmonic sums over the same r²SCAN+rVV10 modes of our DFT code, at constant volume.", "known_error": "They weren't checked against measurements. They leave out anharmonicity, expansion, the glass transition and the configurational entropy.", "heat_capacity_j_per_g_k": {"100 K": 0.202, "150 K": 0.343, "200 K": 0.469, "250 K": 0.574, "300 K": 0.661, "400 K": 0.784, "500 K": 0.863, "600 K": 0.914}, "vibrational_entropy_at_300_k_j_per_k_and_mole_of_atoms": 13.4, "zero_point_energy_mev_per_atom": 95.7}, "vibrations": {"method": "Our sums over the same harmonic r²SCAN+rVV10 modes and Allen–Feldman diffusivities of our DFT code, with the cells pooled. A participation ratio is 1 where all atoms share a mode's energy equally.", "known_error": "They weren't checked against measurements. In four cells of various glasses, VASP's wavenumbers agreed within about 5 cm⁻¹ (root mean square). So small a cell describes the lowest band poorly, and overstates a localised mode's participation ratio.", "columns": ["per cent of the modes", "their mean diffusivity in mm²/s", "per cent of the conductivity at 300 K", "their mean participation ratio at Γ", "per cent of the infrared intensity at Γ, by the Born charges of every cell"], "by_wavenumber_per_cm": {"0 to 100": [3.9, 0.727, 8.4, 0.08, 0.6], "100 to 200": [10.1, 0.745, 21.6, 0.44, 1.3], "200 to 300": [13.7, 0.672, 24.5, 0.47, 2.6], "300 to 400": [13.7, 0.578, 18.9, 0.47, 6.0], "400 to 500": [11.4, 0.473, 11.2, 0.46, 8.5], "500 to 600": [9.9, 0.385, 6.7, 0.4, 9.9], "600 to 700": [9.9, 0.303, 4.3, 0.34, 13.8], "700 to 800": [7.6, 0.198, 1.7, 0.24, 16.8], "800 to 900": [7.5, 0.212, 1.4, 0.19, 18.3], "900 to 1000": [6.5, 0.216, 0.9, 0.16, 11.3], "1000 to 1100": [3.8, 0.194, 0.4, 0.09, 7.2], "1100 to 1200": [1.9, 0.139, 0.1, 0.05, 3.6], "1200 to 1300": [0.1, 0.032, 0.0, 0.02, 0.2]}}, "dielectric_response": {"method": "Perturbation theory in r²SCAN+rVV10 by our DFT code, on a shifted 2×2×2 mesh, with the ions' part from the harmonic modes at Γ. One soft mode can dominate that part in a cell, so these are medians over every cell.", "known_error": "These weren't themselves checked against measurements. In 356 oxide cells both constants were a median 2% above those of a method in VASP, whose static constant erred by about 25% against measured oxides. That one was 1.6 to 1.8 times too high for five of nine films with much La or Zr, and only 0.4 to 0.6 of the four highest measured constants, those of Nb₂O₅, SrTa₂O₆, LaLuO₃ and a bismuth borate.", "electronic_dielectric_constant": 3.28, "static_dielectric_constant": 9.05, "mean_born_charges_e": {"Al": 2.69, "Ba": 2.71, "N": -2.26, "O": -1.95, "Si": 3.1}}, "run_times": ["r²SCAN+rVV10 relaxation, perturbation theory with a field and Allen–Feldman sums in our DFT code, 6 runs (97 to 104 atoms): 315 to 394 s each on 16 vCPUs (AMD EPYC)."]}